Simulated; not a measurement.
{"formula": "MnPuCl5", "space_group": "C2/c", "property": "effective masses", "method": {"name": "r²SCAN+U+rVV10 without spin–orbit coupling or phonons, as the bare bands' conductivity masses, averaged over each edge's carriers at 300 K", "program": "The DFT code and BoltzTraP2 26.3.1"}, "notes": ["A carrier's mass is the harmonic mean over directions.", "The distance to the next band is the least at one k-point, among the states within 0.1 eV of the edge.", "A density-of-states mass is that of one band with both spins which would hold as many carriers.", "The moments are held in their order, which a real crystal may have lost at 300 K. Another order, even of nearly the same energy, can halve or double a heavy mass.", "Values are capped at 50 mₑ. A heavier mass is only rough, and the interpolation's noise can make it far too light.", "These masses can depend strongly on the U, and with the same U two codes differed by a quarter in one of our tests. Real carriers in such a crystal may hop as small polarons, which are left out.", "In reality an actinide's 5f bands are much changed by spin–orbit coupling and by correlation, which are left out, so the figures for any edge that is made of them are only a rough guide.", "Coordinates of k are in the reciprocal axes of the conventional cell.", "The remaining notes are on the crystal's structure and ground state.", "A partly filled 5f shell has several states in r²SCAN, and a calculation can end in one that is up to 0.1 eV per atom above the lowest, with another gap and another ranking of the magnetic orders.", "r²SCAN puts the filled 5f levels of plutonium too high and the empty ones too low, so the real gap may be much wider than r²SCAN's, as it was by 1.5 to 2 eV in our tests of three dioxides.", "With spin–orbit coupling a gap in r²SCAN+U+rVV10 is usually too narrow, so it needn't be nearer the real one than the gap without.", "r²SCAN+U+rVV10 can choose the wrong magnetic order, or give one to a crystal that really has none."], "caution": "Some of these results are doubtful; see the notes after them.", "structure": {"cell": {"a": 10.416, "b": 8.817, "c": 10.442, "beta": 118.2}, "sites": [["Mn", "4e", 0, 0.1702, 0.25], ["Pu", "4c", 0.25, 0.25, 0], ["Cl", "4e", 0, 0.6945, 0.25], ["Cl", "8f", 0.1224, 0.3351, 0.1631], ["Cl", "8f", 0.1632, 0.0453, 0.4684]], "relaxed_in": "r²SCAN+U+rVV10 (U = 1.7 eV on Mn)", "starting_structure": "a calculated one from the Alexandria database"}, "values": {"electron_mass_mₑ": 15, "electron_masses_by_direction_mₑ": {"along [101]": 5.9, "along b": 48, "along [10−1]": "over 50"}, "electron_density_of_states_mass_mₑ": 13, "effective_density_of_conduction_states_at_300_K_per_cm3": 1.2e+21, "conduction_bottom_at": "zone-boundary point k = (0.5, 0.5, −0.5)", "distance_to_the_next_conduction_band_of_its_spin_eV": 0.0, "distance_to_the_conduction_bottom_of_the_other_spin_eV": 1.6, "hole_mass_mₑ": 28, "hole_masses_by_direction_mₑ": {"along [101]": 9.5, "along [10−1]": "over 50", "along b": "over 50"}, "hole_density_of_states_mass_mₑ": 13, "effective_density_of_valence_states_at_300_K_per_cm3": 1.2e+21, "valence_top_at": "Γ", "distance_to_the_next_valence_band_of_its_spin_eV": 0.0, "distance_to_the_valence_top_of_the_other_spin_eV": 2.39}, "ground_state": {"method": "r²SCAN+U+rVV10", "program": "dft", "energy_above_hull_meV_per_atom": 125, "magnetic_order": "ferromagnetic"}, "notes_on_the_results": {"notes": ["Electrons, whose edge lies at the zone-boundary point k = (0.5, 0.5, −0.5): 5.94 mₑ along [101], 47.6 along b and over 65 along [10−1], with a harmonic mean of 14.6. Their density-of-states mass, that of one band with both spins which would hold as many carriers as all their valleys do, is 13.1 mₑ. At the edge's own wavevector, the next band of its spin lies 0.13 eV higher. Among the states within 0.1 eV of the edge, that vertical distance falls to zero. The other spin's edge lies about 1.60 eV higher.", "The valence band comes within 0.02 eV of its top at the zone-boundary point k = (0.5, 0.5, −0.5) too.", "Holes, whose edge lies at Γ: 9.54 mₑ along [101], 1400 along [10−1] and 1700 along b, with a harmonic mean of 28.3. Their band comes within 0.02 eV of that edge at the zone-boundary point k = (0.5, 0.5, −0.5), where the gap counts as direct. Their density-of-states mass, that of one band with both spins which would hold as many carriers as all their valleys do, is 13.5 mₑ. At the edge's own wavevector, the next band of its spin lies 0.05 eV lower. Among the states within 0.1 eV of the edge, that vertical distance falls to zero. The other spin's edge lies about 2.39 eV lower.", "HSE06 puts a band edge in another valley, so the masses may differ from these.", "The gap of these bands, 0.95 eV, is well under HSE06's, 3.30, so their edges may be other states than the real ones, or have other shapes.", "The remaining notes are on the crystal's structure and ground state.", "The crystal's relaxation moved far from the starting structure.", "The ground state's moments on plutonium are the spins alone, without the orbital moments that spin–orbit coupling brings. The real moments on plutonium, and their order, may be quite different, or they may vanish."], "on_the_method": {"known_error": "We have no test on magnets or on bands as narrow as its electrons' and holes', whose masses depend strongly on the functional and the U, and whose real carriers often hop as small polarons."}}, "run_times": {"this_property": ["r²SCAN+U+rVV10 single point with band energies, 5 runs (14 atoms, 128 k-points, spin-polarised): from 2.7 min (bands at 42 k-points) to 7.0 min (bands at 320 k-points) on 16 vCPUs (Intel Xeon), summing to 25 min.", "BoltzTraP2, band interpolation and Boltzmann transport (14 atoms, 10 bands, 544 irreducible k-points): 5 s on 4 vCPUs (AMD EPYC).", "Together these used 6.7 vCPU-hours."]}}